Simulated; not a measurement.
{"formula": "Mg14ZnVO16", "space_group": "Pmmm", "property": "orbital make-up of the electronic states", "method": {"name": "r²SCAN+U (U = 1 eV on V), with Löwdin's projections of the states", "program": "our DFT code", "known_error": "In our tests on eleven compounds of Cr to Ni, VASP's U, which acts on other orbitals than our DFT code's, gave the d states 1 to 9 points more of the valence edge, in one made the lowest empty state another band's, and moved the d states' centre up by up to 0.4 eV and the anion's p down by up to 0.6 in the five where those were compared, while another choice of orbitals often changes a share by 10 to 60% of itself."}, "notes": ["Our DFT code projects the states on free atoms' orbitals, made orthogonal by Löwdin's method, and our own script averages over energy, so counts and shares are approximate.", "A shell's centre is the mean energy of the middle 80% of its filled states, over all its element's atoms, and its marks are the means around their 10% and 90% points. Its count includes its share of the bonds, so a formally empty shell has one too.", "What a shell has below the lowest energy that is counted, as in the 2s bands of N, O and F, is left out, so its count can be short.", "In our tests against measurement (in arXiv:1505.05245 and arXiv:2007.11150), r²SCAN put the d states of Zn and Cd 1.6 to 3.2 eV too high.", "Energies are from the valence-band top, and states are counted down to −12 eV, or −17 for Zn 3d. A shell may have gaps between its marks, so its centre is a mean and needn't be a level. Weight in a distant band can pull a mark far out, and the centre too.", "The U lowers the filled states of the shell that it acts on and raises the empty ones, so these figures depend on its size.", "The shares of the highest filled and the lowest empty state are means over any states that are degenerate with them. Those within 0.3 eV can differ, since a flatter band nearby can outweigh that state.", "The remaining notes are on the crystal's structure and ground state.", "In our tests on oxides, the gap in r²SCAN with a U missed measured ones by 0.5 eV on average, and was about as often too wide as too narrow.", "r²SCAN+U can choose the wrong magnetic order, or give one to a crystal that really has none."], "caution": "Some of these results are doubtful; see the notes after them.", "structure": {"cell": {"a": 4.219, "b": 8.438, "c": 8.438}, "sites": [["Mg", "1a", 0, 0, 0], ["Mg", "1c", 0, 0, 0.5], ["Mg", "2o", 0.5, 0.25, 0], ["Mg", "2p", 0.5, 0.2492, 0.5], ["Mg", "2s", 0.5, 0, 0.2499], ["Mg", "2t", 0.5, 0.5, 0.2489], ["Mg", "4u", 0, 0.2496, 0.2494], ["Zn", "1e", 0, 0.5, 0], ["V", "1g", 0, 0.5, 0.5], ["O", "1b", 0.5, 0, 0], ["O", "1d", 0.5, 0, 0.5], ["O", "1f", 0.5, 0.5, 0], ["O", "1h", 0.5, 0.5, 0.5], ["O", "2m", 0, 0.2461, 0], ["O", "2n", 0, 0.2451, 0.5], ["O", "2q", 0, 0, 0.2498], ["O", "2r", 0, 0.5, 0.2473], ["O", "4v", 0.5, 0.2507, 0.25]], "relaxed_in": "r²SCAN+U (U = 1 eV on V)", "starting_structure": "a calculated one from the Materials Project"}, "values": {"filled_shells": {"Zn 3d": {"electrons_per_atom": 9.9, "centre_eV": -7.01, "lower_mark_eV": -7.8, "upper_mark_eV": -4.6}, "V 3d": {"electrons_per_atom": 3.6, "centre_eV": -1.1, "lower_mark_eV": -6.0, "upper_mark_eV": 0.0}, "O 2p": {"electrons_per_atom": 5.5, "centre_eV": -4.96, "lower_mark_eV": -7.0, "upper_mark_eV": -3.6}}, "shares_within_0.3_eV_of_the_valence_band_top_percent": {"V 3d": 86, "O 2p": 12, "the rest": 2}, "shares_within_0.3_eV_of_the_conduction_band_bottom_percent": {"O 2p": 5, "V 3d": 3, "the rest": 92}, "shares_of_the_highest_filled_state_percent": {"V 3d": 86, "O 2p": 12, "the rest": 2}, "shares_of_the_lowest_empty_state_percent": {"V 3d": 2, "O 2p": 2, "the rest": 95}}, "ground_state": {"method": "r²SCAN+U", "program": "our DFT code", "energy_above_hull_meV_per_atom": 26, "magnetic_order": "antiferromagnetic"}, "notes_on_the_results": {"notes": ["The rest of the states lies in shells that aren't named, such as most elements' outer s, or in no orbital, as between the atoms. At the conduction-band bottom it is so large that the named shells are a poor description. Most metals' empty p shells aren't projected on, so their neighbours' counts and shares take in part of that weight."]}, "run_times": {"this_property": ["Our DFT code, r²SCAN+U single point with density of states (64 atoms, 48 k-points, 448-point k-mesh for the density of states, spin-polarised): 5.0 min on 16 vCPUs (AMD EPYC)."]}}